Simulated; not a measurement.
{"formula": "Yb2Co3O8", "space_group": "C2", "property": "electric field gradients and quadrupole couplings", "method": {"name": "r²SCAN+U (U = 2.3 eV on Co)", "program": "dft", "known_error": "In our tests on 74 crystals, none a known magnet or with a U, 83 quadrupole couplings lay typically 10% from the measured ones, but small ones can be far off, and in four salts with nearly degenerate d orbitals Fe's Mössbauer splittings were mostly 1.6 to 3 times too large."}, "notes": ["The gradients are for atoms at rest. Vzz is the tensor's principal value of largest size. A coupling is the size of eQVzz/h, for the isotope's tabulated quadrupole moment Q (Stone, IAEA, INDC(NDS)-0833, 2021). A site's number counts its element's sites in the structure's order.", "Spin–orbit coupling is left out, which can move the gradients at and beside Yb. In our tests it moved some heavy elements' by next to nothing, and Bi's in Bi₂Se₃ by over half.", "The gradients are those of the magnetic state, whose order, uneven filling of the orbitals or slight distortion can give a site a gradient or an asymmetry that the structure's symmetry forbids. Where it makes a site's atoms differ, the largest is given. An NQR line leaves out the hyperfine field of that order, which would split it.", "The remaining notes are on the crystal's structure and ground state.", "The crystal's structure is within 0.1 Å of space group C2/m.", "r²SCAN binds trivalent Yb too weakly, by about 0.6 eV for each Yb atom beyond its usual error, and divalent YbCl₂ by 0.4, in our tests against measurement. It also puts Yb's filled 4f levels too high, which narrows the gap of a compound of divalent Yb or closes it.", "Beside the open 4f shell of trivalent Ce, Eu or Yb, the gap in r²SCAN+U usually opens at the 4f levels, and was 4 to 8 times too narrow in our tests on five oxides.", "r²SCAN+U can choose the wrong magnetic order, or give one to a crystal that really has none.", "With a U, an order of the d orbitals can distort a crystal far more than it really does."], "caution": "Some of these results are doubtful; see the notes after them.", "structure": {"cell": {"a": 10.569, "b": 5.756, "c": 4.919, "beta": 110.66}, "sites": [["Yb", "4c", 0.2237, 0, 0.6698], ["Co", "2a", 0, 0.2531, 0], ["Co", "2a", 0, 0.7623, 0], ["Co", "2b", 0, 0.5026, 0.5], ["O", "4c", 0.0997, 0.5083, 0.9078], ["O", "4c", 0.1046, 0.0009, 0.9487], ["O", "4c", 0.1077, 0.7251, 0.3904], ["O", "4c", 0.1107, 0.2792, 0.4011]], "relaxed_in": "r²SCAN+U (U = 2.3 eV on Co)", "starting_structure": "a guess, made by putting other elements into another crystal's structure, and relaxing or resizing it with learned potentials"}, "values": {"sites": {"Yb": {"Vzz_1e21_V_per_m2": null}, "Co1": {"Vzz_1e21_V_per_m2": 1.72, "asymmetry": 1.0, "isotope": "59Co", "quadrupole_coupling_size_MHz": 17.5, "highest_NQR_line_MHz": 3.34}, "Co2": {"Vzz_1e21_V_per_m2": -13.6, "asymmetry": 0.12, "Vzz_axis": "at 49° to its shortest bond (to O)", "isotope": "59Co", "quadrupole_coupling_size_MHz": 138, "highest_NQR_line_MHz": 29.5}, "Co3": {"Vzz_1e21_V_per_m2": 1.59, "asymmetry": 0.53, "Vzz_axis": "towards a neighbouring O", "isotope": "59Co", "quadrupole_coupling_size_MHz": 16.2, "highest_NQR_line_MHz": 3.36}, "O1": {"Vzz_1e21_V_per_m2": -3.81, "asymmetry": 0.86, "isotope": "17O", "quadrupole_coupling_size_MHz": 2.36, "highest_NQR_line_MHz": 0.637}, "O2": {"Vzz_1e21_V_per_m2": -8.52, "asymmetry": 0.85, "isotope": "17O", "quadrupole_coupling_size_MHz": 5.27, "highest_NQR_line_MHz": 1.43}, "O3": {"Vzz_1e21_V_per_m2": -7.37, "asymmetry": 0.77, "isotope": "17O", "quadrupole_coupling_size_MHz": 4.56, "highest_NQR_line_MHz": 1.25}, "O4": {"Vzz_1e21_V_per_m2": -6.93, "asymmetry": 0.31, "isotope": "17O", "quadrupole_coupling_size_MHz": 4.29, "highest_NQR_line_MHz": 1.26}}}, "ground_state": {"method": "r²SCAN+U", "program": "dft", "energy_above_hull_meV_per_atom": 45, "magnetic_order": "ferromagnetic", "kind_of_order_is_decided_in_this_method": false}, "notes_on_the_results": {"notes": ["In 10²¹ V/m², Vzz comes out as −22.5 (asymmetry 0.43) at Yb. That isn't given as a value, since the f shell may be partly filled, and this calculation can't be relied on for which of its orbitals are filled.", "By Löwdin's projections, Co1's d orbitals hold 7.26 electrons, and dxy + dx²−y² − (dxz + dyz)/2 − dz² is +0.11, with z along the axis of Vzz; Co2's d orbitals hold 7.09 electrons, and dxy + dx²−y² − (dxz + dyz)/2 − dz² is −0.52, with z along the axis of Vzz; Co3's d orbitals hold 7.25 electrons, and dxy + dx²−y² − (dxz + dyz)/2 − dz² is +0.04, with z along the axis of Vzz. These counts move charge from anions to cations, so they compare only between sites with like neighbours, and to about 0.03 electron. A positive imbalance makes Vzz more positive, but uneven p orbitals, which aren't counted, often outweigh it.", "Where the asymmetry is near 1, Vzz's sign and axis say little.", "The remaining notes are on the crystal's structure and ground state.", "The crystal's relaxation began in space group C2/m with 13 atoms in the primitive cell, and didn't keep that symmetry.", "The magnetic order is undecided, since the lowest states are too close to rank with confidence.", "The electrons with a U may settle in several states, and this is the lowest that a search found in this cell."]}, "run_times": {"this_property": ["r²SCAN+U single point with electric field gradients (13 atoms, 384 k-points, spin-polarised): 14 min on 16 vCPUs (Intel Xeon).", "r²SCAN+U single point (13 atoms, 384 k-points, spin-polarised): 11 min on 16 vCPUs (Intel Xeon).", "Together these used 6.7 vCPU-hours."]}}